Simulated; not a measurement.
{"formula": "SrIn4", "space_group": "I4/mmm", "property": "dilute substitutional solute", "of": {"solute": "Mn"}, "method": {"name": "r²SCAN supercell, relaxed in a fixed cell and corrected for its strain", "program": "dft", "known_error": "In pure non-magnetic metals, plain r²SCAN missed 22 measured heats of solution by 0.13 eV on average and up to 0.5, 32 changes of volume by 0.6 Å³ and up to 3.8, with transition metals' the worst, and 18 bindings with a vacancy by 0.07 eV and up to 0.2, and all three heats at saturation were 0.3 to 0.7 eV too high; no compound was checked."}, "notes": ["One atom of Mn took the place of one of In or Sr in a supercell of 50 atoms that repeats every 11.0 Å, and the atoms were relaxed in the fixed cell. Each of three unlike sites was calculated.", "An element's sites are numbered in the order in which the structure lists them."], "caution": "Some of these results are doubtful; see the notes after them.", "structure": {"cell": {"a": 4.905, "c": 12.128}, "sites": [["Sr", "2a", 0, 0, 0], ["In", "4d", 0, 0.5, 0.25], ["In", "4e", 0, 0, 0.3856]], "relaxed_in": "r²SCAN", "starting_structure": "a calculated one from the Materials Project"}, "values": {"heat_of_solution_from_its_element_eV": null, "replaces_at_saturation": "In", "site_at_saturation": ["In", "4d", 0, 0.5, 0.25], "heat_of_solution_at_saturation_eV": 0.27, "change_of_volume_Å3_per_solute_atom": null}, "ground_state": {"method": "r²SCAN", "program": "dft", "energy_above_hull_meV_per_atom": 0, "magnetic_order": "none"}, "notes_on_the_results": {"notes": ["With the Mn on Sr, a check fails. Of the 27 atoms over 6.3 Å away, it moves 1 by more than the 0.5 Å that is allowed. The largest such move is In's 0.61 Å, so the supercell may be too small for it, or the crystal unstable. So any figure below for the heat of solution and the change of volume is only as calculated, and doesn't count as a value.", "Its heat of solution on In1 is 0.26 eV, counted from antiferromagnetic δ-Mn (space group Im-3m, lower in r²SCAN than its usual form). That is for the growth of the host that favours the solute most, with a chemical potential, counted from the element at 0 K, of −0.09 eV for In, in equilibrium with solid SrIn₂ from the Materials Project. The heat would be 0.43 eV on In2 and 1.22 eV on Sr, in the growth that favours each. So those differences needn't be site preferences. The Mn prefers the site of In1 to that of Sr by 1.22 eV where the host is grown poorest in In, and the site of In1 to that of Sr by 0.90 eV where it is poorest in Sr. At saturation the heat on In1 is 0.27 eV, with chemical potentials, counted from the elements at 0 K, of −0.01 eV for Mn and −0.09 eV for In, in equilibrium with solid Mn₃In (structure by analogy) and solid SrIn₂ from the Materials Project. That heat depends on how stable solid Mn₃In really is, for which only a predicted structure was used. The higher the heat at saturation, the less dissolves.", "With the Mn on In1, relaxing moves the nearest atoms: 8 In by between 0.28 Å inwards and 0.08 Å outwards. The Mn ends 0.17 Å off the site, and as nearest neighbours has 8 In at 2.81 to 3.72 Å. By the cell's stress and the host's bulk modulus, each atom of Mn would shrink the crystal by 12.9 Å³, or 44% of a mean atom's volume. One In lies 7.8 Å away, about as far as the supercell reaches, yet its bond to one In, which is 7.0 Å from the defect, goes from 3.47 to 3.59 Å. So the distortion may be that of the defect and its copies together, and a lone one's may differ. The solute is set against the supercell relaxed without it, which lies 0.03 eV under the undistorted crystal. The Mn has a moment of 4.21 μB. A real solute's may fluctuate or be screened, which this calculation can't show, and its size and heat depend on it. The cell has a net moment of 4.39 μB, along the solute's.", "On In2 the Mn would change the volume by −11.1 Å³, has a moment of 4.11 μB, and has 5 In at 2.71 to 2.82 Å.", "No site between the atoms was calculated. Each cell was relaxed again after the Mn had been pushed 0.3 Å off its place, so that no symmetry could hold it. That lowered the cell's energy by 0.43 eV for the lone Mn on Sr, and the results above are for that form. A lower form may still have been missed. Zero-point motion and the entropy of vibrations are left out."]}, "run_times": {"this_property": ["Choice of a supercell: 3 s on 16 vCPUs (AMD EPYC).", "r²SCAN single point, 15 runs: from 22 s (5 atoms, 1,200 k-points) to 11 min (50 atoms, 120 k-points, spin-polarised) on 16 vCPUs (AMD EPYC), summing to 61 min.", "r²SCAN relaxation in a fixed cell, 13 runs (50 atoms, 12 k-points): from 35 s (5 steps) to 3.9 min (spin-polarised, 9 steps) on 16 vCPUs (AMD EPYC), summing to 26 min.", "Together these used 23 vCPU-hours.", "Its runs, timed or not, include those on the perfect crystal, but not any shared ones behind its elements' energies and its competing phases."]}}